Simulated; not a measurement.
{"formula": "MgWB4", "space_group": "P6/mmm", "property": "orbital make-up of the electronic states", "method": {"name": "r²SCAN, with Löwdin's projections of the states", "program": "our DFT code", "known_error": "In our tests on 61 crystals, our DFT code and VASP agreed within 0.05 eV on a centre and 1 point on a share nine times in ten, but another choice of orbitals often changes a share by 10 to 60% of itself, and typically moves a centre by 0.1 eV, or by 0.3 for an early metal's d and 0.7 for a metal's p."}, "notes": ["Our DFT code projects the states on free atoms' orbitals, made orthogonal by Löwdin's method, and our own script averages over energy, so counts and shares are approximate.", "A shell's centre is the mean energy of the middle 80% of its filled states, over all its element's atoms, and its marks are the means around their 10% and 90% points. Its count includes its share of the bonds, so a formally empty shell has one too.", "Energies are from the Fermi level, and states are counted down to −17 eV. A shell may have gaps between its marks, so its centre is a mean and needn't be a level. Weight in a distant band can pull a mark far out, and the centre too.", "Densities of states are of both spins, and are converged to about 5%, except beside narrow peaks and in dips. Those at the Fermi level are averaged over about 0.1 eV, so beside a steep edge they take in its tail.", "The rest of the states lies in shells that aren't named, such as most elements' outer s, or in no orbital, as between the atoms. Most metals' empty p shells aren't projected on, so their neighbours' counts and shares take in part of that weight.", "These states are calculated without spin–orbit coupling, which would split W 5d."], "caution": "The crystal's structure or ground state is in some doubt; see the notes after the results.", "values": {"filled_shells": {"W 5d": {"electrons_per_atom": 4.8, "centre_eV": -4.62, "lower_mark_eV": -9.7, "upper_mark_eV": -0.9}, "B 2p": {"electrons_per_atom": 2.7, "centre_eV": -5.75, "lower_mark_eV": -10.8, "upper_mark_eV": -2.3}}, "states_at_the_fermi_level_per_eV_per_atom": 0.13, "mean_states_per_eV_per_atom_in_ranges_from_the_fermi_level": {"−1.5 to 0 eV": 0.2, "−0.3 to 0 eV": 0.13, "0 to 0.3 eV": 0.15, "0 to 1.5 eV": 0.29}, "shares_at_the_fermi_level_percent": {"W 5d": 50, "B 2p": 41, "the rest": 8}, "states_at_the_fermi_level_per_eV_per_atom_of_its_element": {"W 5d": 0.4, "B 2p": 0.083}}, "structure": {"cell": {"a": 2.994, "c": 6.984}, "sites": [["Mg", "1a", 0, 0, 0], ["W", "1b", 0, 0, 0.5], ["B", "4h", "1/3", "2/3", 0.2575]], "relaxed_in": "r²SCAN", "starting_structure": "a calculated one, made by putting other elements into a structure from the Materials Project or the Crystallography Open Database and relaxing it with the learned potential PET-OMat"}, "ground_state": {"method": "r²SCAN", "program": "our DFT code", "energy_above_hull_meV_per_atom": 46, "magnetic_order": "none"}, "notes_on_the_results": {"notes": ["Within 1.5 eV of the Fermi level the density of states, per eV and atom and averaged over about 0.1 eV, is highest (0.51) at +0.85 eV. It stays above half of that from +0.63 to +1.43 eV. Within 1.5 eV of the Fermi level it is lowest (0.10) at the lower end of that range.", "The remaining notes are on the crystal's structure and ground state.", "Another structure of this formula, one from OQMD in space group Immm, lies 32 meV per atom below the crystal."]}, "run_times": {"this_property": ["Our DFT code, r²SCAN single point with density of states (6 atoms, 980 k-points, 6,250-point k-mesh for the density of states): 11 s on 4 vCPUs (AMD EPYC)."]}}